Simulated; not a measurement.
{"formula": "Sn3As2Te2S4", "space_group": "R-3m", "property": "dielectric response", "method": {"name": "r²SCAN perturbation theory for the field, and r²SCAN+rVV10 finite displacements for the vibrations, at 0 K", "program": "dft", "known_error": "In our tests against measurements, in r²SCAN, electronic permittivities were typically 5% off (81 crystals)."}, "notes": ["The remaining notes are on the crystal's structure and ground state.", "The ground state's two gaps alone don't show whether spin–orbit coupling has inverted the bands."], "caution": "Some of these results are doubtful; see the notes after them.", "values": {"static_permittivity": null, "electronic_permittivity": null, "ionic_permittivity": null, "refractive_index": null, "principal_refractive_indices": null, "birefringence": null, "reflectance_below_the_gap": null, "electronic_polarisability_Å3_per_formula_unit": null, "static_permittivity_tensor": null, "electronic_permittivity_tensor": null, "born_charges_e": null, "infrared_active_frequencies_cm-1": null, "permittivity_that_each_adds": null, "other_optical_frequencies_cm-1": null, "highest_polar_longitudinal_frequency_cm-1": null}, "structure": {"cell": {"a": 3.999, "c": 59.01}, "sites": [["Sn", "3a", 0, 0, 0], ["Sn", "6c", 0, 0, 0.2751], ["As", "6c", 0, 0, 0.4461], ["Te", "6c", 0, 0, 0.1939], ["S", "6c", 0, 0, 0.0856], ["S", "6c", 0, 0, 0.3622]], "relaxed_in": "r²SCAN+rVV10", "starting_structure": "a calculated one, made by putting other elements into a structure from the Materials Project or the Crystallography Open Database and relaxing it with the learned potential PET-OMat"}, "ground_state": {"method": "r²SCAN+rVV10", "program": "dft", "energy_above_hull_meV_per_atom": 87, "magnetic_order": "none"}, "notes_on_the_results": {"notes": ["The numbers that follow are only as calculated, and are too unsure to count as results. In r²SCAN+rVV10 the least direct gap is only 0.14 eV, under our limit of 0.3 eV, below which the response to a field may not be converged.", "Electronic permittivity ε∞, with the ions held: 44.22 in the plane of a and b and 30.16 along c, with a mean of 39.54. Well below the gap and above the vibrations, the mean gives a refractive index of 6.288, and the birefringence is 1.158, with the lower index for a field along c. The least direct gap is only 0.14 eV in r²SCAN+rVV10, whose gaps are usually too narrow, so the electronic permittivity and the figures that grow with it may be too large. In our tests r²SCAN's ε∞ was 7% above measurement in GaAs, but 29% in Cu₂O, whose band edge has d states.", "Born charges in e, as means over directions: Sn1 +4.92 (principal values +4.23, +5.27 and +5.27), Sn2 +5.07 (principal values +4.11, +5.55 and +5.55), As +6.96 (principal values +2.67, +9.11 and +9.11), Te −3.52 (principal values −5.08, −5.08 and −0.39), S1 −5.74 (principal values −6.67, −6.67 and −3.88), S2 −5.23 (principal values −5.54, −5.54 and −4.62).", "The static permittivity is too unsure to count as a result. A polar vibration, at 7i cm⁻¹, is too near zero to tell whether the crystal would distort, since for such a vibration a real frequency under 23 cm⁻¹ can't be told from an imaginary one. From the electrons and the real vibrations alone, the static permittivity would be 113 in the plane of a and b and 56.5 along c, with a mean of 94.1. That leaves out a polar vibration that came out imaginary or at zero, so a real crystal's value may be far higher for a field along that vibration's dipole.", "Optical vibrations at Γ, without the longitudinal shift, run from 7i to 237 cm⁻¹, and number 30. The lowest optical vibration's kinetic energy is 53% S and 43% As, and the highest one's 72% S and 18% As. With the field that a long polar wave brings, the highest frequency in any direction is 237 cm⁻¹.", "By site, the lowest vibration's kinetic energy is 43% As, 37% S2 and 17% S1.", "Spin–orbit coupling may invert the bands, and these values, which leave it out, could then be far off.", "The remaining notes are on the crystal's structure and ground state.", "In r²SCAN+rVV10, a gap as narrow as this crystal's is often half the real one, or less."]}, "run_times": {"this_property": ["r²SCAN+rVV10 finite-difference Γ-point phonons with their ground state, 2 runs (11 atoms): 2.3 min (196 k-points) and 6.2 min (625 k-points) on 16 vCPUs (Intel Xeon).", "r²SCAN DFPT permittivity and Born charges with their ground state (11 atoms, 196 k-points, 1,323-point k-mesh for the density and further k-points of its own for the field's response): 12 s on one H100 GPU.", "Together these used 2.3 vCPU-hours and 12 s of an H100."]}}